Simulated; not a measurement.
{"film": "amorphous Si₂N₂O", "guest": "Ca", "method": "Plane-wave PAW DFT in our DFT code, at Γ, in fixed periodic cells with one added atom of the guest. Many starts were proposed by a learned potential, and r²SCAN found every structure here, with a cutoff of 330 eV, coarse grids and a held total spin. Energies are single points at those structures, with a free spin and the program's search for lower electronic states, in r²SCAN, r²SCAN+rVV10 and PBEsol at 570 eV, and in HSE06 and DD-PBE0 at 510 eV. (The cutoffs are smooth, and the program's warnings quote their upper ends, 10% higher.) Another method may prefer another site, spin or path than r²SCAN's. DD-PBE0 is PBE0 with 1/ε∞ of exact exchange, here 0.3. A full shell with a wide gap was tested for a magnetic state only in r²SCAN. There is no spin–orbit coupling, and no thermal or zero-point term. A cell's highest filled and lowest empty Kohn–Sham levels are given where they lie at the guest, shifted for its images, which can put them outside the gap.", "cells": "The film is modelled by 6 periodic cells, with no surface, which were chosen from 32 for a low energy, a wide gap and few dangling bonds. First the learned potential PET-MAD-S 1.6 quenched 1 from the melt at a median rate of about 60 K/ps, with springs to keep hot anions from pairing; learned NEP potentials quenched 5 from the melt at a median rate of about 4 K/ps and a chosen density, with springs against gas molecules, and the learned PET-MAD-S 1.6 annealed those. r²SCAN, in an earlier build of our DFT code, then aged each by keeping whichever of over 100 local disturbances lowered it, and r²SCAN+rVV10 relaxed it to zero stress. This record uses 3 of them.", "check_against_measurements": "We found no measured energy of solution or charge level to check these against. Ten ions' bonds in silica, two silicate glasses and As₂Se₃ were a mean of 3.7% from those in X-ray absorption, and mostly too long, which missed our mark of 3%. The measured ions have compensating charges nearby, which these lack, and six are in a glass of another composition.", "known_errors": "Cells scatter by a median 0.14 eV, and in 10 trials another seed's first search moved the stablest energy by a mean of 0.15 eV (each about 6% of a typical one), and at worst by 0.65 eV. In cells four times as large, 9 energies at charge +1 moved by a mean of 0.02 eV (about 1%), 16 at +2 by 0.10 eV (2%), and 10 at higher charges by 0.25 eV (5%), and at worst by 0.53 eV. About a tenth of charged sites have a potential that is centred away from the guest, and can be further off. VASP's r²SCAN, at the same structures, differed from 21 energies of solution by a mean of 0.04 eV (1.5%). A search twice as hard found a site over 0.1 eV lower for 16 of 81 charges, and ended that much higher for 3. Real films have rarer and deeper sites, and other defects, than a few small cells do, and their density may differ.", "film_alone": {"atoms_in_a_cell": {"N": 44, "O": 22, "Si": 44}, "density_g_per_cm3": 2.84, "r²SCAN_permittivity_at_Γ_as_a_median_of_three_cells": {"static": 6.3, "optical": 3.3}, "gap_at_Γ_eV": {"r²SCAN": 3.74, "r²SCAN+rVV10": 3.68, "PBEsol": 3.19, "HSE06": 4.68, "DD-PBE0": 5.89}, "flaws_summed_over_these_cells": {"O with 3 bonds": 1, "Si with 5 bonds": 1, "N with 4 bonds": 1, "N with 2 bonds": 1}}, "definitions": "An energy of solution is that of moving one atom from its own crystal (fcc Ca, relaxed in each semilocal method on a dense mesh), or from the vacuum, to the lowest site found in a cell. Any electrons go to or from the middle of that method's gap. A real contact sets another Fermi level, and each eV higher adds the charge × 1 eV, so a negative energy needn't mean that the metal dissolves. A charge is the whole cell's, and needn't be the guest's oxidation state. Its images are corrected by Kumagai and Oba's scheme. Charges from 0 to +2 were tried. A learned potential relaxed over 100 starts in a cell, in its voids and its bonds, and at each charge r²SCAN relaxed the lowest few and some others. The guest replaces no atom, so a slow reaction with the film could end lower. A charge has values only if r²SCAN leaves no loose electron, hole or spin in the film in at least half of the cells, though the film's own bonds may take up or give a pair of electrons. A level under 0 or over the gap lies in a band. Two of the film's atoms count as bonded up to 0.33 Å over their covalent radii's sum, unless both are Si, Ge, B or P and they share two or more N, O or C neighbours. A bond is listed as broken or made only if their distance also changes by over 0.5 Å, and a metal's contacts with metals, Si or Ge aren't listed.", "stablest_charge_at_mid-gap": {"r²SCAN": "0", "r²SCAN+rVV10": "0", "PBEsol": "0", "HSE06": "0", "DD-PBE0": "0"}, "its_mean_energy_of_solution_eV": {"from_its_crystal": {"r²SCAN": -2.48, "r²SCAN+rVV10": -2.7, "PBEsol": -2.45}, "from_the_free_atom": {"r²SCAN": -4.59, "r²SCAN+rVV10": -4.94, "PBEsol": -4.56, "HSE06": -3.98, "DD-PBE0": -3.99}}, "mean_charge_levels_over_the_valence_edge_eV": {"r²SCAN": {"+2/0": 1.41}, "r²SCAN+rVV10": {"+2/0": 1.41}, "PBEsol": {"+2/0": 1.23}, "HSE06": {"+2/0": 2.09}, "DD-PBE0": {"+2/0": 2.74}}, "methods_agree_on": {"the_stablest_charge": true, "the_sign_from_its_crystal": true, "the_sign_from_the_free_atom": true}, "by_charge": {"0": {"mean_from_its_crystal_eV": {"r²SCAN": -2.48, "r²SCAN+rVV10": -2.7, "PBEsol": -2.45}, "mean_from_the_free_atom_eV": {"r²SCAN": -4.59, "r²SCAN+rVV10": -4.94, "PBEsol": -4.56, "HSE06": -3.98, "DD-PBE0": -3.99}, "r²SCAN_lowest_sites": {"cell 1": {"from_its_crystal_eV": -1.55, "film's_bonds_changed": {"broken": {"Si–N": 1}, "made": {"Si–Si": 1}}, "neighbours_Å": "O 2.30, N 2.35, O 2.47, N 2.91, O 2.91, N 2.93, N 2.95, Si 3.12", "guest's_Bader_charge_e": 1.62, "cell's_moment_μB": 0, "atoms_within_3.6_Å_of_the_guest_xyz": "O 1.63 -1.47 0.69; N 0.28 0.82 2.19; O 0.70 2.34 -0.39; N -1.16 -2.08 -1.68; O 1.51 -1.67 -1.84; N -0.71 0.33 -2.82; N -2.19 -1.69 1.02; Si -2.02 -0.65 -2.28; N -2.94 0.05 -1.04; Si -3.21 -0.34 0.64; Si 2.33 -2.34 -0.58; N -2.79 0.93 1.70; Si 0.46 2.50 2.26; Si -1.88 -2.84 -0.25; Si 2.58 -1.00 2.05; Si 0.11 -0.28 3.44; Si -0.52 3.46 -0.31; N -0.99 3.15 1.30; Si -0.45 2.00 -2.90; O 1.21 2.00 -2.72"}, "cell 2": {"from_its_crystal_eV": -3.19, "film's_bonds_changed": {"broken": {"Si–N": 1, "Si–O": 3}, "made": {"Si–N": 1, "Si–Si": 1}}, "neighbours_Å": "O 2.17, O 2.25, N 2.35, N 2.76, N 2.95, O 2.99", "cell's_moment_μB": 0, "atoms_within_3.6_Å_of_the_guest_xyz": "O -0.37 -1.46 1.56; O -0.26 -0.23 -2.23; N 1.77 -1.46 -0.49; N -1.39 2.37 -0.22; N 2.16 1.12 -1.66; O 1.83 2.25 0.71; Si 2.55 -0.61 -1.64; N -2.98 0.00 -1.03; N -0.01 2.30 2.44; O 2.50 -0.92 2.05; Si -2.92 1.66 -0.69; Si 0.29 -1.36 -3.16; Si 2.84 -1.85 0.74; Si -1.19 3.00 1.39"}, "cell 3": {"from_its_crystal_eV": -2.71, "film's_bonds_changed": {"broken": {"Si–N": 5, "Si–O": 1}, "made": {"Si–N": 3, "Si–O": 1, "Si–Si": 1}}, "neighbours_Å": "N 2.32, N 2.35, N 2.37, N 2.46, N 2.57", "guest's_Bader_charge_e": 1.55, "cell's_moment_μB": 0, "highest_filled_level": {"over_the_film's_valence_edge_eV": -0.69, "share_on_the_guest": 0.01}, "atoms_within_3.6_Å_of_the_guest_xyz": "N 1.25 1.95 -0.17; N 1.48 -0.99 -1.55; N -0.99 1.01 -1.90; N -0.60 0.84 2.24; N -2.52 0.45 0.22; Si -2.12 1.72 -0.95; Si -2.26 0.78 1.90; N 0.85 -1.64 2.53; Si 1.03 0.11 -3.02; Si 0.34 3.27 0.27; Si 3.08 -0.93 -0.78; Si 0.27 -0.24 3.35; N -1.38 3.08 -0.06; Si 2.88 1.88 0.16; Si 1.89 -2.61 1.54; N 3.13 -1.48 0.93"}}}, "+2": {"mean_from_its_crystal_eV": {"r²SCAN": -1.57, "r²SCAN+rVV10": -1.84, "PBEsol": -1.71}, "mean_from_the_free_atom_eV": {"r²SCAN": -3.67, "r²SCAN+rVV10": -4.08, "PBEsol": -3.82, "HSE06": -3.48, "DD-PBE0": -3.59}, "r²SCAN_lowest_sites": {"cell 1": {"from_its_crystal_eV": -1.7, "charge_correction_in_that_eV": 1.26, "film's_bonds_changed": "none", "neighbours_Å": "O 2.26, O 2.35, O 2.48, O 2.61, N 2.95", "guest's_Bader_charge_e": 1.7, "cell's_moment_μB": 0, "atoms_within_3.6_Å_of_the_guest_xyz": "O -0.53 2.18 -0.25; O 0.13 -2.28 -0.56; O 1.57 0.33 -1.90; O -1.56 0.98 1.85; N 1.67 2.12 1.19; N 3.04 -0.12 0.48; Si 0.22 3.05 0.97; N -3.04 -0.54 -1.03; Si 3.08 0.55 -1.14; Si -1.34 -2.96 -1.01; Si 2.86 0.99 1.81"}, "cell 2": {"from_its_crystal_eV": -2.44, "charge_correction_in_that_eV": 1.24, "film's_bonds_changed": "none", "neighbours_Å": "O 2.23, O 2.44, O 2.49, N 2.53, N 2.95, N 2.97, N 3.00", "guest's_Bader_charge_e": 1.67, "cell's_moment_μB": 0, "atoms_within_3.6_Å_of_the_guest_xyz": "O 0.35 -0.82 -2.05; O 1.62 1.72 0.62; O 0.16 -2.27 1.02; N -1.59 1.94 -0.31; N -0.23 1.83 2.30; N 2.52 -1.51 -0.46; N 2.12 1.03 -1.87; Si 1.86 -2.34 0.88; Si 2.27 -0.81 -2.04; Si -1.42 2.60 1.31; O 2.24 -1.30 2.05; Si 2.74 1.93 -0.56; Si -3.16 1.23 -0.79; Si 1.28 2.63 1.97; N -3.33 -0.41 -1.19"}, "cell 3": {"from_its_crystal_eV": -0.55, "charge_correction_in_that_eV": 1.16, "film's_bonds_changed": {"broken": {"Si–N": 2}, "made": {"Si–N": 2}}, "neighbours_Å": "N 2.32, N 2.37, N 2.38, N 2.62, N 2.70", "guest's_Bader_charge_e": 1.58, "cell's_moment_μB": 0, "highest_filled_level": {"over_the_film's_valence_edge_eV": -1.73, "share_on_the_guest": 0.01}, "atoms_within_3.6_Å_of_the_guest_xyz": "N 0.93 2.07 -0.52; N -0.82 1.02 1.98; N 1.15 -0.80 -1.92; N -2.56 0.51 -0.30; N 0.59 -1.43 2.21; Si -2.44 0.94 1.44; Si -0.04 -0.08 3.12; Si 2.80 -0.76 -1.20; N -0.90 1.36 -2.72; N 2.86 -1.29 0.52; Si 1.68 -2.43 1.23; Si -2.19 1.78 -1.50; Si 0.46 0.30 -3.19; O 1.19 -3.01 -0.20; Si 2.56 2.02 -0.20; O 2.74 1.45 1.37; Si 0.08 3.41 -0.02; N -1.60 3.17 -0.53"}}}}, "charges_with_no_value": {"+1": "In r²SCAN much of the spin lies in the film, away from the guest, in most or all of the cells."}, "doubts": ["Some of these results are doubtful; see the notes after them."], "notes_on_the_results": {"doubts": ["No lower charge than the stablest was tried.", "At charge 0 in cell 2, the guest binds to or undoes a flaw of the cell's own (O with 3 bonds, Si with 5 bonds), which may hold some of the charge, and may be rarer in a real film.", "At charge 0 in cell 2, the film ends 0.26 eV lower in r²SCAN once the guest is taken out again, and that gain isn't counted.", "At charge 0 in cell 3, the guest binds to or undoes a flaw of the cell's own (N with 2 bonds, N with 4 bonds), which may hold some of the charge, and may be rarer in a real film.", "At charge +2 in cell 3, the guest binds to or undoes a flaw of the cell's own (N with 2 bonds), which may hold some of the charge, and may be rarer in a real film."]}, "run_times": ["the guest's starting places, by geometry alone, 3 runs: 18 to 44 s each on 4 vCPUs (Intel Xeon).", "relaxations with a learned potential, and not DFT, 18 runs (111 atoms): 6 to 32 s each on one shared H100.", "relaxations at each charge, in r²SCAN at the searches' cutoff, in our DFT code, 3 runs (111 atoms): 706 to 1,290 s each on 8 vCPUs (AMD EPYC 9755).", "single points in r²SCAN, then r²SCAN+rVV10, then PBEsol, with the search for lower states, in our DFT code, 9 runs (110 to 111 atoms): 54 to 162 s each on 8 vCPUs (AMD EPYC, Intel Xeon).", "single points in HSE06, then DD-PBE0, with the search for lower states, in our DFT code, 3 runs (110 atoms): 12 to 15 s each on one H200.", "single points in HSE06, then DD-PBE0, with the search for lower states, in our DFT code, 6 runs (111 atoms): 13 to 20 s each on one H100.", "relaxations of the film with the guest taken out, in r²SCAN at the searches' cutoff, in our DFT code, 3 runs (110 atoms): 189 to 550 s each on 4 vCPUs (Intel Xeon).", "relaxations at each charge, in r²SCAN at the searches' cutoff, in our DFT code, 2 runs (111 atoms): 56 to 140 s each on 4 vCPUs (AMD EPYC 9755).", "single points in r²SCAN, with the search for lower states, in our DFT code, 2 runs (110 atoms): 106 to 184 s each on 8 vCPUs (Intel Xeon).", "the free atom in r²SCAN, in our DFT code (1 atoms): 54 s on 8 vCPUs (AMD EPYC).", "the free atom in r²SCAN+rVV10, in our DFT code (1 atoms): 56 s on 8 vCPUs (AMD EPYC).", "the free atom in PBEsol, in our DFT code (1 atoms): 7 s on 8 vCPUs (AMD EPYC).", "the free atom in HSE06, in our DFT code (1 atoms): 33 s on 8 vCPUs (AMD EPYC).", "the free atom in DD-PBE0, in our DFT code (1 atoms): 58 s on 8 vCPUs (AMD EPYC).", "the guest's own crystal, relaxed in r²SCAN, in our DFT code (1 atoms): 35 s on 8 vCPUs (AMD EPYC).", "the guest's own crystal, relaxed in r²SCAN+rVV10, in our DFT code (1 atoms): 47 s on 8 vCPUs (AMD EPYC).", "the guest's own crystal, relaxed in PBEsol, in our DFT code (1 atoms): 14 s on 8 vCPUs (AMD EPYC)."]}